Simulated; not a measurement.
{"formula": "Ba2LaTeO6", "space_group": "C2/m", "property": "plasma frequency and Fermi velocity", "method": {"name": "r²SCAN", "program": "The DFT code and BoltzTraP2 26.3.1", "known_error": "In our tests on 28 metals, its plasma frequencies missed the measured ones by 13% in the median and were mostly too high, most of all in the magnets Fe and FeSn, at 1.7 and 2.6 times the measured."}, "notes": ["BoltzTraP2 interpolated the bands from 366 irreducible k-points. The sums over the Fermi surface are at 300 K, without spin–orbit coupling. The plasma frequency is Drude's, unscreened. All electrons are taken to have one mean free path λ, which isn't calculated. Correlations that make electrons heavier are left out.", "These are the figures of the magnetic order that is given, and can change much with that order.", "The remaining notes are on the crystal's structure and ground state.", "Without a U, r²SCAN can turn an insulating oxide or halide with moments into a metal.", "r²SCAN can give a metal moments that are too large, or that the real one lacks, and can choose the wrong order."], "caution": "The crystal's structure or ground state is in some doubt; see the notes after the results.", "structure": {"cell": {"a": 10.652, "b": 6.162, "c": 6.232, "beta": 125.16}, "sites": [["Ba", "4i", 0.2478, 0, 0.7404], ["La", "2a", 0, 0, 0], ["Te", "2d", 0, 0.5, 0.5], ["O", "4i", 0.2687, 0, 0.1954], ["O", "8j", 0.0405, 0.2645, 0.31]], "relaxed_in": "r²SCAN", "starting_structure": "a calculated one from the Alexandria database"}, "values": {"plasma_frequency_eV": 1.84, "rms_fermi_velocity_1e5_m_per_s": 2.84, "resistivity_times_mean_free_path_1e-16_ohm_m2": 43.1, "lowest_plasma_frequency_eV": 1.84, "highest_plasma_frequency_eV": 1.86, "resistivity_times_mean_free_path_along_best_axis_1e-16_ohm_m2": 42.2, "resistivity_times_mean_free_path_along_worst_axis_1e-16_ohm_m2": 44.2, "spin_polarisation_of_current_percent": -4}, "ground_state": {"method": "r²SCAN", "program": "dft", "energy_above_hull_meV_per_atom": 136, "magnetic_order": "ferromagnetic", "kind_of_order_is_decided_in_this_method": false}, "notes_on_the_results": {"notes": ["The plasma frequency is 1.86 eV at 17° from c and 1.84 across that direction, with a root mean square of 1.84.", "The resistivity times λ is 42.2 × 10⁻¹⁶ Ω m² along c, 42.9 along b and 44.2 normal to the bc plane, with a harmonic mean of 43.1.", "The mean plasma frequency is 1.28 eV for the majority spin and 1.33 eV for the minority spin, which add in squares. In these sums the two spins have 0.16 and 0.11 states per eV and atom, with root-mean-square velocities of 2.52 and 3.28 × 10⁵ m/s. With one relaxation time, the current's spin polarisation is 4%, in favour of the minority spin.", "The remaining notes are on the crystal's structure and ground state.", "The magnetic order is undecided, since no order with opposed spins was tried.", "By the formula's charges, its Te has a partly filled s shell, so in the real crystal those ions may split into two valences, and have no moments. In our tests the lowest forms of BaBiO₃, SrBiO₃ and BiO₂ had two Bi sites and no moments."]}, "run_times": {"this_property": ["r²SCAN single point with band energies, 3 runs (10 atoms, 8×8×8 k-mesh, spin-polarised): from 21 s (bands at 366 k-points) to 35 s (bands at 121 k-points) on 16 vCPUs, summing to 85 s.", "BoltzTraP2, band interpolation and Boltzmann transport, 2 runs (10 atoms, 2 bands): 2 s (121 irreducible k-points) and 3 s (366 irreducible k-points) on 4 vCPUs (AMD EPYC).", "Together these used 23 vCPU-minutes."]}}